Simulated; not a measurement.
{"formula": "ZnPdScO4", "space_group": "C2/c", "property": "lattice thermal conductivity", "of": {"temperature_K": 600}, "method": {"name": "the phonons' Boltzmann equation with three-phonon, four-phonon and isotope scattering but none by spins, and wave-like tunnelling between branches, on forces from r²SCAN", "program": "The DFT code, phono3py 4.13 and FourPhonon 1.3, with our own scripts for the force constants", "known_error": "In our test of r²SCAN near 300 K on 44 crystals that are bonded in three dimensions, it lay typically 13% above single crystals' measured values and 50% above polycrystals', and one in ten was off by a factor of 2. None of those was a metal or a magnet, or held hydrogen."}, "notes": ["The crystal is taken as perfectly ordered, and any mixing of its elements on one kind of site, as in a solid solution, would usually lower the conductivity, and greatly if their masses differ widely.", "The conductivity is a mean over directions, for the perfect lattice as it is at 0 K, whether or not that survives to this temperature.", "The force constants were fitted to the forces in 50 randomly displaced supercells, with Born charges found by perturbation theory with PBEsol+U, on the crystal as relaxed in that, with a U of 3.5 eV on Pd.", "The strongest bonds set the cubic forces' share, which says little of a loosely held atom.", "The carriers' medians are weighted by the heat that each mode carries, and that of the free path needn't be the product of the other two. These medians follow whichever modes still carry the heat, so more scattering can raise them.", "Branches are counted from the lowest at each wavevector.", "The phonons' mesh has 630 wavevectors, and a listed mode's share of the heat is that of all its equivalent wavevectors together. The modes nearest Γ also stand for the longer waves that the mesh misses, so their shares, and those of the lowest frequencies, depend on the mesh.", "Tunnelling between branches is in the conductivity, and is left out of the shares of the heat and of the medians.", "An element's sites are numbered in the order in which the structure lists them.", "The heat capacity and the diffusivity too are the vibrations' alone.", "Wavevectors q are in the reciprocal axes of the conventional cell.", "The remaining notes are on the crystal's structure and ground state.", "r²SCAN can choose the wrong magnetic order, or give one to a crystal that really has none."], "caution": "The crystal's structure or ground state is in some doubt; see the notes after the results.", "structure": {"cell": {"a": 8.584, "b": 8.464, "c": 6.197, "beta": 133.33}, "sites": [["Zn", "4e", 0, 0.3649, 0.25], ["Pd", "4a", 0, 0, 0], ["Sc", "4c", 0.25, 0.25, 0], ["O", "8f", 0.0088, 0.2414, 0.5293], ["O", "8f", 0.2434, 0.0029, 0.0103]], "relaxed_in": "r²SCAN", "starting_structure": "a calculated one from the Alexandria database"}, "values": {"conductivity_W_per_m_K": 9.1, "conductivity_by_axis_W_per_m_K": {"a": 10, "b": 8.8, "c": 8.7}, "principal_conductivities_W_per_m_K": [8.2, 8.8, 10], "isotopically_pure_conductivity_W_per_m_K": 9.1, "conductivity_in_100_nm_grains_W_per_m_K": 5.4, "conductivity_by_axis_within_one_100_nm_grain_W_per_m_K": {"a": 6.3, "b": 5.0, "c": 5.1}, "frequency_below_which_heat_is_carried_in_100_nm_grains_cm-1": {"50%": 80, "90%": 214}, "percent_of_heat_by_the_lowest_three_branches_in_100_nm_grains": 73, "lattice_thermal_diffusivity_mm2_per_s": 2.7, "isochoric_heat_capacity_MJ_per_m3_K": 3.32, "heat_carriers": {"median_free_path_nm": 58, "median_speed_km_per_s": 3.1, "median_lifetime_ps": 16, "percent_of_heat_capacity_that_carries_half_the_heat": 0.56}, "frequency_below_which_heat_is_carried_cm-1": {"50%": 62, "90%": 164}, "percent_of_heat_by_frequency_cm-1": {"0 to 25": 9, "25 to 50": 27, "50 to 75": 25, "75 to 100": 18, "100 to 125": 7, "125 to 150": 3, "150 to 175": 2, "175 to 200": 2, "200 to 225": 2, "225 to 250": 1, "over 250": 4}, "percent_of_heat_by_branch": {"1": 29, "2": 36, "3": 19, "4": 2, "5": 1, "6": 1, "7 to 42": 12}, "modes_that_carry_the_most_heat": [{"branch": 2, "at": "q = (0, 1/7, 0)", "equivalent_wavevectors": 2, "frequency_cm-1": 19, "speed_km_per_s": 3.4, "lifetime_ps": 250, "percent_of_heat": 3.4}, {"branch": 2, "at": "q = (1/5, 0, −1/9)", "equivalent_wavevectors": 2, "frequency_cm-1": 27, "speed_km_per_s": 3.4, "lifetime_ps": 130, "percent_of_heat": 3.0}, {"branch": 1, "at": "q = (0, 1/7, 0)", "equivalent_wavevectors": 2, "frequency_cm-1": 18, "speed_km_per_s": 3.1, "lifetime_ps": 220, "percent_of_heat": 2.5}, {"branch": 2, "at": "q = (0, 1/7, 1/9)", "equivalent_wavevectors": 4, "frequency_cm-1": 34, "speed_km_per_s": 3.4, "lifetime_ps": 66, "percent_of_heat": 2.4}, {"branch": 1, "at": "q = (0, 0, 1/9)", "equivalent_wavevectors": 2, "frequency_cm-1": 25, "speed_km_per_s": 3.0, "lifetime_ps": 120, "percent_of_heat": 2.2}, {"branch": 2, "at": "q = (0, 0, 1/9)", "equivalent_wavevectors": 2, "frequency_cm-1": 28, "speed_km_per_s": 3.3, "lifetime_ps": 100, "percent_of_heat": 2.2}, {"branch": 3, "at": "q = (1/5, 1/7, −1/9)", "equivalent_wavevectors": 4, "frequency_cm-1": 64, "speed_km_per_s": 6.3, "lifetime_ps": 17, "percent_of_heat": 2.1}, {"branch": 3, "at": "q = (0, 1/7, 0)", "equivalent_wavevectors": 2, "frequency_cm-1": 35, "speed_km_per_s": 6.2, "lifetime_ps": 44, "percent_of_heat": 2.0}], "heat_capacity_weighted_anharmonic_linewidth_percent_of_frequency": 3.0, "cubic_forces_at_classical_thermal_displacements_percent_of_harmonic": 25, "four_phonon_percent_of_heat_carrying_phonons_scattering": 10, "tunnelling_percent_of_conductivity": 6}, "ground_state": {"method": "r²SCAN", "program": "dft", "energy_above_hull_meV_per_atom": 84, "magnetic_order": "antiferromagnetic"}, "notes_on_the_results": {"notes": ["The direction of the lowest principal value lies 14° from the normal to a and b.", "The forces are those of the antiferromagnetic state that was calculated, at 0 K. Its spins then have less symmetry than the crystal, so the fit averages the force constants over their domains, and misses the harmonic forces by 1.5%. Heat that the spins carry is left out, and so is their scattering of phonons. That scattering would lower the lattice's part, above all where the spins are disordered. In our test at 300 K, MnF₂, MnO and MnTe, and NiO and Fe₂O₃ with a U, came out at 0.7 to 1.4 times their measured conductivities, but Cr₂O₃ at 3.4 times.", "The conductivity would be 11% higher without four-phonon scattering, and unchanged in the relaxation-time approximation.", "Our own correction for the longest sound waves, which phono3py's mesh samples poorly, gives 14% of the conductivity.", "The grains' walls are taken to scatter every phonon. The conductivity in grains includes 0.52 W/(m K) of tunnelling, which was calculated again with the walls' scattering added to the modes' widths. The values by axis within one grain include tunnelling.", "Tunnelling isn't calculated again for the mean values without four-phonon scattering and with one isotope of each element, but is held at 0.52 W/(m K).", "By the fitted force constants, the lowest optical mode at Γ is 118 cm⁻¹, with 38% of its kinetic energy on Pd, 30% on Sc, 18% on Zn and 14% on O; and the lowest mode of the waves that double the cell, at q = (1/2, 1/2, 1/2), is 77 cm⁻¹, with 35% of its kinetic energy on Pd, 26% on Sc, 25% on O (13% on O2 and 12% on O1) and 14% on Zn. A mode can be low because its atoms are heavy, so these shares needn't show which atom is held most loosely.", "A separate calculation of its harmonic spectrum, by frozen waves, found no imaginary mode at its own wavevectors.", "The remaining notes are on the crystal's structure and ground state.", "The crystal's relaxation began in space group Imma with 14 atoms in the primitive cell, and didn't keep that symmetry.", "Without a U, the gap in r²SCAN of a compound with moments on an open d shell can be several times too narrow."]}, "run_times": {"this_property": ["Drawing of randomly displaced supercells: 3 s on 4 vCPUs (AMD EPYC).", "r²SCAN single point, 54 runs (spin-polarised): from 46 s (84 atoms, 18 k-points) to 9.8 min (140 atoms, 18 k-points) on 16 vCPUs, summing to 2.1 h.", "PBEsol+U single point, 6 runs (28 atoms, 32 k-points, spin-polarised): 27 to 44 s each on 4 vCPUs (Intel Xeon), summing to 3.6 min.", "PBEsol+U single point, 2 runs (28 atoms, spin-polarised): 16 s (108 k-points) and 28 s (144 k-points) on 16 vCPUs (AMD EPYC).", "PBEsol+U search for the lowest filling of the orbitals (28 atoms, 8 k-points, spin-polarised, light settings): 24 s on 4 vCPUs (Intel Xeon).", "PBEsol+U relaxation (28 atoms, 72 k-points, spin-polarised, 7 steps): 38 s on 16 vCPUs (AMD EPYC).", "PBEsol+U single point with band energies, 3 runs (28 atoms, 108 k-points, spin-polarised): from 31 s (bands at 35 k-points) to 66 s (bands at 150 k-points) on 16 vCPUs (AMD EPYC), summing to 2.1 min.", "PBEsol+U DFPT permittivity and Born charges with their ground state (28 atoms, 72 k-points, further k-points of its own for the field's response, spin-polarised): 2.7 min on 16 vCPUs (AMD EPYC).", "phono3py and FourPhonon, phonon Boltzmann transport with three-phonon scattering and randomly sampled four-phonon processes, after a fit of force constants to given forces (14 atoms, 630 three-phonon q-points): 7.4 min on 16 vCPUs (AMD EPYC).", "Together these used 37 vCPU-hours."]}}